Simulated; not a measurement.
{"formula": "Ga2SbP", "space_group": "P-4m2", "property": "second-order optical susceptibility", "method": {"name": "r²SCAN perturbation theory to third order, for the electrons at low frequency with the ions held, on the structure from r²SCAN+rVV10", "program": "The DFT code, with our own scripts for the figures over directions", "known_error": "The error of these figures isn't known, since our tests against measurement counted no such run."}, "notes": ["The response has local fields but no excitons, and keeps r²SCAN's own gap, which is about 0.5 eV on its k-mesh, though a mesh can miss the band edges.", "A direction in square brackets is a lattice vector's.", "If spin–orbit coupling, which this response leaves out, makes the real gap narrower than r²SCAN's is without it, the electrons' response is probably larger, and if it closes or inverts the gap these values don't hold.", "The remaining notes are on the crystal's structure and ground state.", "With spin–orbit coupling a gap in r²SCAN+rVV10 is usually too narrow, so it needn't be nearer the real one than the gap without."], "caution": "Some of these results are doubtful; see the notes after them.", "values": {"powder_d_pm_per_V": null, "largest_d_with_pump_and_harmonic_polarised_alike_pm_per_V": null}, "structure": {"cell": {"a": 4.075, "c": 5.787}, "sites": [["Ga", "2g", 0, 0.5, 0.2761], ["Sb", "1a", 0, 0, 0], ["P", "1c", 0.5, 0.5, 0.5]], "relaxed_in": "r²SCAN+rVV10", "starting_structure": "a calculated one from the Open Quantum Materials Database"}, "ground_state": {"method": "r²SCAN+rVV10", "program": "dft", "energy_above_hull_meV_per_atom": 77, "magnetic_order": "none"}, "notes_on_the_results": {"notes": ["This run failed a check, so its figures are only in these notes, as calculated, and aren't given as values. In r²SCAN+rVV10 the least direct gap is only 0.50 eV, under our limit of 0.7 eV, below which a response of third order depends strongly on the gap, and may not be converged.", "d = χ⁽²⁾/2 in pm/V, with x, y and z along a, b and c: d₃₁ = +144, and symmetry gives the rest.", "Kurtz and Perry's root mean square over orientations, as for a powder, is 122 pm/V. With the pump and its harmonic polarised alike, d reaches 167 pm/V, along [201].", "The electrons' refractive index at low frequency is 3.512 for light polarised across c and 3.552 along it. Miller's ratio, the powder's d over the cube of the mean susceptibility of 11.4, is 0.082 pm/V. The run bounds its own numerical error at 0.35 pm/V in an entry of d.", "The remaining notes are on the crystal's structure and ground state.", "In r²SCAN+rVV10, a gap as narrow as this crystal's is often half the real one, or less."]}, "run_times": {"this_property": ["r²SCAN DFPT Raman tensors and χ⁽²⁾ with their ground state (4 atoms, 144 k-points, 3,600-point k-mesh for the density and further k-points of its own for the field's response): 2.1 min on 16 vCPUs (AMD EPYC)."]}}